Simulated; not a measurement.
{"subject": "A step of wet etching: the Si–H bond of SiH(SiH₃)₂–H, attacked in water by water, helped by HF, with 3 further water molecules", "context": "The cluster is a free molecule that stands for one site of silicon, with no lattice to hold it. The etchant is met in dilute HF. Clusters and etchants are crossed systematically, so this needn't be a workable etch, and one step's rate isn't a film's etch rate.", "cluster_smiles": "[SiH3][SiH:1]([SiH3])[H:2]", "etchant_smiles": "[OH2:3].F", "numbered_atoms": "1 is the centre, 2 leaves it, and 3 or an atom like it attacks. Protons on N, O, S and halogens are free to move, so the names are of the starting forms.", "total_charge": 0, "method": {"search": "A learned potential (OrbMol-v2), with a correction for the solvent that we fitted to DFT, searched at random for the complexes, intermediates and saddles, with protons passing directly or by way of the other molecules. It kept only paths on which the named etchant breaks the named bond, though a water may bind the centre too, and which leave the cluster's other bonds whole. So an attack by another of the molecules, on another bond or on a capping group may be faster. Most of that search ran on a quicker network that we taught to copy the potential, which then refined the lowest. All structures are closed shells, so no path by way of radicals, or of the solid's own electrons and holes, was searched.", "structures_and_vibrations": "B3LYP-D4 in PySCF, in a C-PCM continuum of water with SMD's radii (but at least 2 Å for metals), then converged the lowest candidates, followed each saddle downhill to both its ends by relaxations in short steps, and gave the vibrations, by differences of its forces. Its basis is def2-SVP on H to F, and def2-TZVP on heavier atoms without the main groups' f functions, with diffuse functions on N, chalcogens and halogens. Every structure, vibration and energy here is from DFT or beyond. ", "energies": "Final energies are single points by PySCF, in the def2-TZVPD basis with density fitting, in SMD's continuum of water at 25 °C, with SMD18's radii for Br and I and at least 2 Å for each metal. Elements past Kr have def2's scalar-relativistic core potentials, and there is no other relativity, no spin–orbit coupling and no counterpoise correction. The second continuum is C-PCM, with 1.2 times the van der Waals radii (1.32 Å for H, and at least 2.4 Å for metals) and no surface tensions. The values in a vacuum are on the same structures. There most ions with two or more negative charges don't bind their last electrons, which only the basis holds in. CCSD(T) is a composite estimate of its basis limit in a vacuum, with ωB97M-V's solvation energy added: Hartree–Fock in quadruple zeta, MP2's correlation extrapolated from triple and quadruple zeta (both by PySCF), and Psi4's DLPNO-CCSD(T) less its local MP2 in triple zeta, with its normal cut-offs, but for a tight one on pairs and looser ones on triples. The bases are jun-cc-pV(n+d)Z for H, B to F and Al to Cl, cc-pwCVnZ for the d block, and aug-cc-pwCVnZ less its highest diffuse shell for the heavier p block, with core potentials from Cu on. The d block's outer cores and the heavier p block's d shells are correlated, and other cores are frozen. On 14 small reactions of ours, the local approximation was 0.014 eV (0.6% of their mean size) from canonical CCSD(T) on average, and at most 0.04 eV (3%), and bound every complex a little too weakly.", "charges_and_bond_orders": "Charges, Wiberg's bond orders (both in intrinsic atomic orbitals) and frontier levels are ωB97M-V's in SMD. Atoms are numbered by their lines in that point's own structure, and angles are in degrees.", "free_energies": "A free energy adds to each method's energy the zero-point and thermal terms of a rigid rotor and harmonic oscillator, with Grimme's free-rotor entropy for soft modes, at 1 mol/L. Each state is the lowest arrangement that was found for it, with no symmetry number or entropy of conformers, so values are for one bond. Changes of conformer and of hydrogen bonds, the moves of protons away from an intermediate's centre or within the reactants' and products' complexes, and a metal's uptake of water are all taken to be fast.", "barriers_and_rates": "The barrier is the largest rise in free energy along the path, from the separate reactants, their complex, or any intermediate that is reached before that rise's top. B3LYP-D4, with estimated thermal terms, judges which minima off the path are so reached. But where such a minimum seemed deep enough to raise the barrier, and its way in lay within about 30 kJ/mol of that top, ωB97M-V at 25 °C settles it for all methods. Every method's barrier is along the path that is lowest by ωB97M-V, which needn't be its own lowest. Rates are Eyring's, with no tunnelling or recrossing. The continuum is that of pure water at 25 °C at every temperature, which is a rough stand-in for a hot or concentrated bath, and its own entropy is counted in the energy. Bringing molecules together costs a gas's entropy here, so a barrier from the separate reactants probably grows too fast with temperature, by roughly 15 kJ/mol in 100 K, and these rates give no reliable activation energy."}, "known_errors": "These calculations missed their check against measurements, in every method. On 31 measured rates of molecules in water, ωB97M-V's barriers are 13 kJ/mol (17%) off on average, which is over a hundredfold in rate. It orders 49 of 53 clearly different pairs of molecules' rates rightly, but its differences are about as far off as the measured ones are large. Against 19 etch rates of Si, Ge and their compounds, each taken as one site's barrier, it's 27 kJ/mol (30%) off, and orders only 16 of 21 clear pairs rightly, so it doesn't predict selectivities. Its 22 activation energies are 30 kJ/mol (51%) too low on average. No molecule tested an oxidation, fluoride's attack on Si, or any bond of Si or Ge but Si–O, and nothing tested HfO₂, ZrO₂, a low-k film or any III–V compound but AlN. For Si–Si and Si–H bonds, ωB97M-V's barriers are 4 kJ/mol (5%) off on average against five etch rates of silicon, in baths with no oxidant. Water's own path also runs in such a bath, so a barrier above water's doesn't mean that this etchant slows the step. In our own tests, three new searches in place of the one, with an earlier and less thorough way of following them up, moved 102 barriers by 4 kJ/mol (6%) on average, 13 of them by over 10, and by at most 26. Converging and vibrating the structures again in a triple-zeta basis on every atom moved 21 smaller cases' barriers by 1.2 kJ/mol (1.4%) on average, and by at most 4. The forces leave out the grid's response. Adding it, on a finer grid, moved 34 structures' free energies by 0.3 kJ/mol on average (0.4% of a typical barrier), and by at most 3.", "separate_reactants": {"about": "The zero of every level is the cluster alone at 1 mol/L, and the etchant together with its waters at 1 mol/L, each in the continuum.", "cluster": {"centre": "Si2", "centre's_charge": 0.2, "centre's_neighbours": [{"atoms": "Si2–H7", "group": "H, which leaves", "length_ang": 1.489, "bond_order": 0.96, "charge": -0.11}, {"atoms": "Si2–Si1", "group": "SiH₃", "length_ang": 2.347, "bond_order": 1.01, "charge": 0.4, "angle_from_the_leaving_atom": 110}, {"atoms": "Si2–Si3", "group": "SiH₃", "length_ang": 2.348, "bond_order": 1.01, "charge": 0.4, "angle_from_the_leaving_atom": 110}, {"atoms": "Si2–H8", "group": "H", "length_ang": 1.489, "bond_order": 0.96, "charge": -0.11, "angle_from_the_leaving_atom": 108}], "highest_filled_eV": -9.796, "lowest_empty_eV": 1.121}, "etchant_with_its_waters": {"molecules": "HF + 4 H₂O", "highest_filled_eV": -11.544, "imaginary_modes_counted_as_real_per_cm": ["13i"]}}, "mechanism": "associative: the centre takes a new group, and the bond breaks afterwards", "lowest_path_found": [{"point": "the reactants' complex", "molecules": "Si₃H₈ + HF + 4 H₂O", "free_energy_at_25_C_kJ_per_mol": {"ωB97M-V": 31.5, "PBE0-D3(BJ)": 31.6, "r²SCAN-D4": 31.2, "LC-ωPBE-D3(BJ)": 30.8, "CCSD(T)": 34.7, "ωB97M-V in C-PCM": 37.3}, "energy_without_thermal_terms_by_ωB97M-V_kJ_per_mol": -20.9, "centre": "Si2", "centre's_charge": 0.19, "centre's_neighbours": [{"atoms": "Si2–H4", "group": "H, which leaves", "length_ang": 1.484, "bond_order": 0.96, "charge": -0.11}, {"atoms": "Si2–Si1", "group": "SiH₃", "length_ang": 2.347, "bond_order": 1.01, "charge": 0.4, "angle_from_the_leaving_atom": 110}, {"atoms": "Si2–Si3", "group": "SiH₃", "length_ang": 2.347, "bond_order": 1.01, "charge": 0.4, "angle_from_the_leaving_atom": 110}, {"atoms": "Si2–H13", "group": "H", "length_ang": 1.49, "bond_order": 0.96, "charge": -0.11, "angle_from_the_leaving_atom": 108}]}, {"point": "saddle 1", "what": "Between the two ends of its descents, Si2–O8 forms and H19 moves from O8 to F6.", "unstable_mode_per_cm": "179i", "that_mode_mostly_changes": ["F6–H19", "O8–H19", "Si2–O8"], "free_energy_at_25_C_kJ_per_mol": {"ωB97M-V": 134.3, "PBE0-D3(BJ)": 128.6, "r²SCAN-D4": 127.0, "LC-ωPBE-D3(BJ)": 131.7, "CCSD(T)": 149.9, "ωB97M-V in C-PCM": 154.5}, "energy_without_thermal_terms_by_ωB97M-V_kJ_per_mol": 85.0, "centre": "Si2", "centre's_charge": 0.39, "centre's_neighbours": [{"atoms": "Si2–H4", "group": "H, which leaves", "length_ang": 1.595, "bond_order": 0.68, "charge": -0.28}, {"atoms": "Si2–Si1", "group": "SiH₃", "length_ang": 2.35, "bond_order": 0.98, "charge": 0.37, "angle_from_the_leaving_atom": 91}, {"atoms": "Si2–Si3", "group": "SiH₃", "length_ang": 2.344, "bond_order": 0.98, "charge": 0.38, "angle_from_the_leaving_atom": 89}, {"atoms": "Si2–O8", "group": "OH₂", "length_ang": 2.031, "bond_order": 0.29, "charge": -0.82, "hydrogen_bonds_accepted": 0, "angle_from_the_leaving_atom": 176}, {"atoms": "Si2–H13", "group": "H", "length_ang": 1.488, "bond_order": 0.92, "charge": -0.14, "angle_from_the_leaving_atom": 92}], "other_changing_bonds": [{"atoms": "F6–H19", "length_ang": 1.179, "bond_order": 0.37}, {"atoms": "O8–H19", "length_ang": 1.173, "bond_order": 0.47}]}, {"point": "intermediate 1", "what": "an adduct", "molecules": "Si₃H₉O⁻ + H₃O⁺ + HF + 2 H₂O", "free_energy_at_25_C_kJ_per_mol": {"ωB97M-V": 128.7, "PBE0-D3(BJ)": 120.5, "r²SCAN-D4": 119.0, "LC-ωPBE-D3(BJ)": 127.2, "CCSD(T)": 141.5, "ωB97M-V in C-PCM": 145.2}, "energy_without_thermal_terms_by_ωB97M-V_kJ_per_mol": 80.9, "centre": "Si2", "centre's_charge": 0.46, "centre's_neighbours": [{"atoms": "Si2–H4", "group": "H, which leaves", "length_ang": 1.637, "bond_order": 0.6, "charge": -0.3}, {"atoms": "Si2–Si1", "group": "SiH₃", "length_ang": 2.35, "bond_order": 0.96, "charge": 0.34, "angle_from_the_leaving_atom": 87}, {"atoms": "Si2–Si3", "group": "SiH₃", "length_ang": 2.346, "bond_order": 0.97, "charge": 0.36, "angle_from_the_leaving_atom": 85}, {"atoms": "Si2–O8", "group": "OH", "length_ang": 1.886, "bond_order": 0.38, "charge": -0.86, "hydrogen_bonds_accepted": 1, "angle_from_the_leaving_atom": 176}, {"atoms": "Si2–H13", "group": "H", "length_ang": 1.49, "bond_order": 0.9, "charge": -0.15, "angle_from_the_leaving_atom": 89}]}, {"point": "saddle 2", "what": "Between the two ends of its descents, Si2–H4 breaks and H22 moves from O5 to H4.", "unstable_mode_per_cm": "444i", "that_mode_mostly_changes": ["H4–H22", "Si2–H4", "O5–H22"], "free_energy_at_25_C_kJ_per_mol": {"ωB97M-V": 122.1, "PBE0-D3(BJ)": 112.7, "r²SCAN-D4": 109.5, "LC-ωPBE-D3(BJ)": 120.7, "CCSD(T)": 133.7, "ωB97M-V in C-PCM": 131.9}, "energy_without_thermal_terms_by_ωB97M-V_kJ_per_mol": 84.9, "note": "By ωB97M-V, with the thermal terms, it lies under a neighbouring minimum, and so is no barrier from that side.", "centre": "Si2", "centre's_charge": 0.52, "centre's_neighbours": [{"atoms": "Si2–H4", "group": "H, which leaves", "length_ang": 1.809, "bond_order": 0.41, "charge": -0.31}, {"atoms": "Si2–Si1", "group": "SiH₃", "length_ang": 2.339, "bond_order": 0.96, "charge": 0.36, "angle_from_the_leaving_atom": 79}, {"atoms": "Si2–Si3", "group": "SiH₃", "length_ang": 2.339, "bond_order": 0.97, "charge": 0.37, "angle_from_the_leaving_atom": 80}, {"atoms": "Si2–O9", "group": "OH", "length_ang": 1.809, "bond_order": 0.47, "charge": -0.85, "hydrogen_bonds_accepted": 1, "angle_from_the_leaving_atom": 178}, {"atoms": "Si2–H13", "group": "H", "length_ang": 1.485, "bond_order": 0.91, "charge": -0.15, "angle_from_the_leaving_atom": 87}], "other_changing_bonds": [{"atoms": "H4–H22", "length_ang": 1.154, "bond_order": 0.26}, {"atoms": "O5–H22", "length_ang": 1.106, "bond_order": 0.55}], "other_imaginary_modes_counted_as_real_per_cm": ["2i"]}, {"point": "the products' complex", "molecules": "Si₃H₈O + HF + H₂ + 3 H₂O", "free_energy_at_25_C_kJ_per_mol": {"ωB97M-V": -16.2, "PBE0-D3(BJ)": -10.9, "r²SCAN-D4": -19.9, "LC-ωPBE-D3(BJ)": -14.2, "CCSD(T)": -12.8, "ωB97M-V in C-PCM": -13.7}, "energy_without_thermal_terms_by_ωB97M-V_kJ_per_mol": -50.6, "centre": "Si2", "centre's_charge": 0.68, "centre's_neighbours": [{"atoms": "Si2–H4", "group": "H₂, which leaves", "length_ang": 4.968, "bond_order": 0, "charge": 0.01}, {"atoms": "Si2–Si1", "group": "SiH₃", "length_ang": 2.354, "bond_order": 0.97, "charge": 0.34}, {"atoms": "Si2–Si3", "group": "SiH₃", "length_ang": 2.352, "bond_order": 0.98, "charge": 0.36}, {"atoms": "Si2–O7", "group": "OH", "length_ang": 1.671, "bond_order": 0.75, "charge": -0.9, "hydrogen_bonds_accepted": 1}, {"atoms": "Si2–H13", "group": "H", "length_ang": 1.492, "bond_order": 0.9, "charge": -0.16}]}], "barrier": {"at_25_C_kJ_per_mol": {"ωB97M-V": 134.3, "PBE0-D3(BJ)": 128.6, "r²SCAN-D4": 127.0, "LC-ωPBE-D3(BJ)": 131.7, "CCSD(T)": 149.9, "ωB97M-V in C-PCM": 154.5}, "range_over_the_methods_kJ_per_mol": 27.5, "that_range_as_percent_of_ωB97M-V's_barrier": 20, "by_ωB97M-V_it_runs": "from the separate reactants to saddle 1", "its_parts_by_ωB97M-V_kJ_per_mol": {"energy_in_a_vacuum": 198.3, "the_continuum": -113.3, "zero_point_energy": -1.4, "thermal_enthalpy": 0.1, "minus_T_times_entropy": 50.6}, "the_same_rise_by_the_structures'_B3LYP-D4_kJ_per_mol": 143.3}, "rates": [{"celsius": 25, "barrier_by_ωB97M-V_kJ_per_mol": 134.3, "log10_of_the_rate_per_second_with_1_mol_per_L_of_etchant": {"ωB97M-V": -10.7, "PBE0-D3(BJ)": -9.7, "r²SCAN-D4": -9.5, "LC-ωPBE-D3(BJ)": -10.3, "CCSD(T)": -13.5, "ωB97M-V in C-PCM": -14.3}, "log10_of_the_dilute_rate_constant_from_the_separate_reactants_by_ωB97M-V_L_per_mol_s": -10.7}, {"celsius": 80, "barrier_by_ωB97M-V_kJ_per_mol": 144.3, "log10_of_the_rate_per_second_with_1_mol_per_L_of_etchant": {"ωB97M-V": -8.5, "PBE0-D3(BJ)": -7.6, "r²SCAN-D4": -7.4, "LC-ωPBE-D3(BJ)": -8.1, "CCSD(T)": -10.8, "ωB97M-V in C-PCM": -11.5}}], "another_path": {"mechanism": "direct: no adduct of the new group was found to lie on the path", "points": ["the reactants' complex", {"point": "saddle 3", "what": "Between the two ends of its descents, Si2–O9 forms, Si2–H4 breaks, H17 moves from O5 to O7, H19 moves from F6 to H4, H21 moves from O7 to F6, H23 moves from O8 to O5 and H25 moves from O9 to O8.", "unstable_mode_per_cm": "432i", "that_mode_mostly_changes": ["F6–H19", "Si2–H4"], "free_energy_at_25_C_kJ_per_mol": {"ωB97M-V": 134.9, "PBE0-D3(BJ)": 129.0, "r²SCAN-D4": 120.0, "LC-ωPBE-D3(BJ)": 131.8, "CCSD(T)": 153.3, "ωB97M-V in C-PCM": 141.1}, "energy_without_thermal_terms_by_ωB97M-V_kJ_per_mol": 83.1, "centre": "Si2", "centre's_charge": 0.49, "centre's_neighbours": [{"atoms": "Si2–H4", "group": "H₂, which leaves", "length_ang": 1.938, "bond_order": 0.25, "charge": -0.22}, {"atoms": "Si2–Si1", "group": "SiH₃", "length_ang": 2.343, "bond_order": 0.98, "charge": 0.39, "angle_from_the_leaving_atom": 82}, {"atoms": "Si2–Si3", "group": "SiH₃", "length_ang": 2.343, "bond_order": 0.98, "charge": 0.41, "angle_from_the_leaving_atom": 78}, {"atoms": "Si2–O9", "group": "OH₂", "length_ang": 1.866, "bond_order": 0.45, "charge": -0.72, "hydrogen_bonds_accepted": 0, "angle_from_the_leaving_atom": 176}, {"atoms": "Si2–H13", "group": "H", "length_ang": 1.474, "bond_order": 0.94, "charge": -0.12, "angle_from_the_leaving_atom": 87}], "other_changing_bonds": [{"atoms": "H4–H19", "length_ang": 0.934, "bond_order": 0.54}, {"atoms": "F6–H19", "length_ang": 1.294, "bond_order": 0.28}, {"atoms": "F6–H21", "length_ang": 1.614, "bond_order": 0.12}, {"atoms": "O8–H25", "length_ang": 1.4, "bond_order": 0.26}, {"atoms": "O9–H25", "length_ang": 1.075, "bond_order": 0.57}]}, "the products' complex"], "barrier_at_25_C_kJ_per_mol": {"ωB97M-V": 134.9, "PBE0-D3(BJ)": 129.0, "r²SCAN-D4": 120.0, "LC-ωPBE-D3(BJ)": 131.8, "CCSD(T)": 153.3, "ωB97M-V in C-PCM": 141.1}}, "net_reaction": {"about": "That bond's reaction with the neutral reagent, between separate molecules in the continuum with no explicit water, each at 1 mol/L but for water, which is pure. Against eight measured equilibria, ωB97M-V's net reactions are 28 kJ/mol (109%) too favourable for the four in which HF replaces a borate's OH, and 6 (47%) off on average for the rest.", "smiles": "O + [SiH3][SiH2][SiH3] >> O[SiH]([SiH3])[SiH3] + [H][H]", "free_energy_at_25_C_kJ_per_mol": {"ωB97M-V": -41.3, "PBE0-D3(BJ)": -34.7, "r²SCAN-D4": -45.9, "LC-ωPBE-D3(BJ)": -37.4, "CCSD(T)": -39.3, "ωB97M-V in C-PCM": -48.6}, "energy_without_thermal_terms_by_ωB97M-V_kJ_per_mol": -28.4}, "other_saddles_or_held_points": {"about": "These are the structures' own B3LYP-D4 energies, with no thermal terms, above the reactants' complex. None is on the paths above.", "list": [{"between": ["the reactants' complex", "an adduct"], "is_a_saddle": true, "energy_kJ_per_mol": 58.6, "changing_bonds_ang": ["Si–F 2.18", "F–H 1.47", "O–H 1.02", "O–H 1.43", "O–H 1.06"]}, {"between": ["an adduct", "a side reaction's product"], "is_a_saddle": true, "energy_kJ_per_mol": 113.9, "changing_bonds_ang": ["Si–H 1.78", "H–H 1.07", "O–H 1.16", "O–H 1.05", "O–H 1.46"]}]}, "starts_in_the_search": 9460, "series": ["Si–H, with H or SiH₃ on the centre, in which what changes is the number of SiH₃ groups on the centre", "MH–H with two M′H₃ groups, in which what changes is the elements M and M′", "SiH(SiH₃)₂–H with each etchant"], "structures_ang": {"the separate cluster": ["Si 0.111 -1.782 0.814", "Si -0.860 0.305 0.353", "Si 0.521 1.559 -1.073", "H 0.327 -2.533 -0.451", "H 1.427 -1.596 1.481", "H -0.759 -2.597 1.703", "H -2.189 0.105 -0.289", "H -1.071 1.049 1.626", "H -0.070 2.893 -1.359", "H 0.709 0.839 -2.360", "H 1.854 1.757 -0.445"], "the reactants' complex": ["Si -0.142 -2.428 -1.663", "Si -0.086 -1.798 0.597", "Si 2.137 -1.665 1.339", "H -0.776 -0.498 0.787", "O 1.096 1.852 1.482", "F -1.172 2.276 2.145", "O 1.199 1.440 -1.131", "O -2.943 1.447 0.224", "O -1.356 1.134 -1.988", "H 0.694 -1.509 -2.479", "H 0.405 -3.804 -1.808", "H -1.527 -2.417 -2.202", "H -0.806 -2.822 1.405", "H 2.221 -1.174 2.740", "H 2.757 -3.017 1.282", "H 2.926 -0.758 0.466", "H 1.156 1.687 0.493", "H 1.660 2.622 1.659", "H -0.195 2.106 1.857", "H 0.275 1.309 -1.473", "H 1.681 0.635 -1.372", "H -3.297 0.589 0.504", "H -2.335 1.715 0.947", "H -1.952 1.246 -1.205", "H -1.619 1.832 -2.607"], "saddle 1": ["Si 0.578 -0.855 -1.502", "Si -0.638 1.104 -1.045", "Si -2.421 1.048 0.474", "H 0.337 1.475 0.161", "O 1.480 0.473 2.048", "F -3.017 -1.330 -2.619", "O 0.130 -1.631 2.573", "O -1.939 0.758 -2.567", "O 3.761 -0.296 1.191", "H 2.046 -0.615 -1.379", "H 0.336 -1.430 -2.854", "H 0.239 -1.913 -0.507", "H -0.285 2.354 -1.772", "H -2.615 2.402 1.069", "H -3.738 0.613 -0.067", "H -2.080 0.136 1.603", "H 3.702 -0.456 0.234", "H 1.009 0.933 1.281", "H -2.472 -0.285 -2.604", "H -0.802 -1.377 2.679", "H 0.140 -2.204 1.787", "H 0.934 -0.378 2.263", "H -1.544 0.916 -3.439", "H 2.407 0.181 1.701", "H 4.453 0.379 1.292"], "intermediate 1": ["Si -0.417 -1.490 -0.817", "Si -1.299 0.687 -0.741", "Si 0.174 2.451 -1.209", "H -0.688 0.774 0.775", "O 0.995 0.272 2.351", "F -4.082 -0.652 -2.759", "O 0.383 -2.071 3.221", "O -2.120 0.663 -2.439", "O 3.133 0.133 0.934", "H 1.064 -1.441 -0.639", "H -0.676 -2.246 -2.076", "H -0.941 -2.325 0.305", "H -2.653 0.925 -0.167", "H 1.550 2.086 -0.764", "H 0.275 2.869 -2.638", "H -0.209 3.669 -0.435", "H 3.001 -0.577 0.283", "H 0.246 0.518 1.691", "H -3.212 -0.079 -2.624", "H 0.020 -2.603 2.493", "H 1.150 -2.575 3.542", "H 0.777 -0.668 2.701", "H -1.516 0.521 -3.185", "H 1.857 0.213 1.794", "H 3.187 0.945 0.401"], "saddle 2": ["Si 0.249 2.822 -0.992", "Si 0.913 0.639 -0.477", "Si 0.539 -0.976 -2.127", "H -0.888 0.500 -0.381", "O -2.145 -0.626 1.121", "F 3.985 1.665 1.335", "O -0.669 -0.822 3.271", "O -2.442 -3.040 0.161", "O 2.717 0.768 -0.517", "H -0.705 2.798 -2.136", "H -0.463 3.438 0.163", "H 1.355 3.755 -1.363", "H 0.933 0.222 0.948", "H 0.004 -2.230 -1.520", "H -0.486 -0.484 -3.088", "H 1.741 -1.366 -2.922", "H 0.202 -0.456 3.043", "H -1.594 -0.702 1.969", "H -3.277 -3.150 -0.321", "H -2.271 -1.561 0.749", "H -0.985 -0.273 4.007", "H -1.524 -0.075 0.391", "H -1.749 -3.190 -0.504", "H 3.107 1.047 -1.361", "H 3.454 1.296 0.550"], "the products' complex": ["Si 1.495 -0.503 1.852", "Si 1.851 -0.196 -0.454", "Si 1.597 2.066 -1.043", "H -1.179 2.610 2.307", "O -1.330 0.306 -2.349", "F -2.454 -1.563 1.086", "O 0.788 -1.108 -1.366", "O -2.346 0.622 0.097", "O -0.509 -3.056 -0.114", "H 2.433 0.372 2.606", "H 1.741 -1.914 2.257", "H 0.105 -0.142 2.230", "H 3.252 -0.604 -0.766", "H 0.266 2.580 -0.629", "H 2.647 2.864 -0.352", "H 1.745 2.264 -2.510", "H -0.567 -0.278 -2.118", "H -1.896 -0.224 -2.930", "H -2.394 -0.617 0.673", "H -0.678 2.766 1.755", "H 0.342 -1.881 -0.913", "H -1.728 1.200 0.575", "H -1.985 0.539 -0.834", "H -1.211 -2.584 0.385", "H 0.016 -3.519 0.557"], "saddle 3": ["Si -0.905 0.681 -1.707", "Si 0.652 -0.685 -0.612", "Si 1.797 -2.293 -1.874", "H -0.719 -2.024 -0.905", "O -1.002 2.281 1.796", "F -2.331 -2.067 0.631", "O -2.329 -0.036 2.270", "O 1.619 2.233 1.425", "O 2.047 0.515 -0.303", "H -0.361 2.048 -1.929", "H -2.160 0.791 -0.922", "H -1.225 0.079 -3.028", "H 0.472 -0.928 0.831", "H 1.031 -2.570 -3.116", "H 1.918 -3.552 -1.094", "H 3.161 -1.830 -2.245", "H -1.472 1.413 1.914", "H -1.484 2.745 1.095", "H -1.380 -2.026 -0.245", "H -2.062 -0.395 3.129", "H -2.309 -0.812 1.645", "H 2.027 1.992 2.272", "H 0.628 2.246 1.587", "H 2.495 0.927 -1.062", "H 1.891 1.267 0.449"]}, "run_times": ["search by a learned potential (OrbMol-v2) plus a model of solvation (25 atoms): 576 s on 32 vCPUs (AMD EPYC).", "convergence of saddles, with the descents to their ends, by B3LYP-D4 in C-PCM water, in PySCF, 9 runs (25 atoms): 132 to 752 s each on 8 vCPUs (AMD EPYC).", "relaxation of the lowest candidates by B3LYP-D4 in C-PCM water, in PySCF, 3 runs (25 atoms): 292 to 421 s each on 8 vCPUs (AMD EPYC).", "vibrations by B3LYP-D4 in C-PCM water, in PySCF, 6 runs (25 atoms): 370 to 651 s each on 16 vCPUs (AMD EPYC, Intel Xeon).", "search by a learned potential (OrbMol-v2) plus a model of solvation, 3 runs (11 to 14 atoms): 17 to 386 s each on 16 vCPUs (AMD EPYC).", "relaxation of the lowest candidates by B3LYP-D4 in C-PCM water, in PySCF, 5 runs (2 to 14 atoms): 12 to 144 s each on 4 vCPUs (AMD EPYC).", "vibrations by B3LYP-D4 in C-PCM water, in PySCF, 5 runs (2 to 14 atoms): 4 to 233 s each on 4 vCPUs (AMD EPYC).", "search by a learned potential (OrbMol-v2) plus a model of solvation, 2 runs (2 to 3 atoms): 10 to 13 s each on 4 vCPUs (AMD EPYC).", "def2-TZVPD single points in PySCF, in four functionals in SMD water, and in ωB97M-V also in C-PCM and a vacuum, 11 runs (2 to 25 atoms): 5 to 601 s each on 4 vCPUs (AMD EPYC, Intel Xeon)."]}